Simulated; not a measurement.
{"material": "P4₂/mnm IrO₂(100) on P6₃/mmc V₂AlC(0001)", "family": "joints between two conductors", "design": {"substrate": "V2AlC", "film": "IrO2", "fit": 1}, "method": "One abrupt interface between two stoichiometric slabs in vacuum, at 0 K, with the film strained to the substrate. Indices are on the axes of each space group's standard setting. Each crystal was relaxed beforehand in r²SCAN+rVV10 in VASP. The learned potential PET-MAD ranked its faces and endings, and with D3 chose the arrangement, and but for magnetic metals and some other magnets set the film's thinning and inner displacements and each slab's far face, which DFT holds as they are. r²SCAN+rVV10 in our DFT code (PAW, 480 eV, dipole correction) relaxed up to 6 Å on each side of the interface, and the same atoms of each slab alone, for up to three pairs of endings. The values are those of the pair with the highest work of separation less the cost of its two cuts, which is the potential's less what the bare slabs gain in DFT.", "check_against_measurements": {"summary": "The works were compared with published values for 30 pairs. The 6 pairs of solid elements, whose values rest on estimated surface energies, were 0.27 J/m² off (root mean square), but the 24 of a metal on a carbide, nitride or boride, mostly measured as liquid drops and then raised by 28% (the median by which the solid metals' calculated surface energies exceed their liquids' measured surface tensions), were 1.3 J/m² too high on average, and their differences hardly beat predicting none (1.15 against 1.26 J/m²). The work functions of 41 faces, nearly all of elements, were 0.31 eV off, and 0.11 eV too low on average. Works between other compounds, and the distance, are unchecked. About a fifth of the library was added after this comparison: most of its magnets, ordered alloys and semimetals, every crystal of over 24 atoms, and those with Pr, Nd or a noble gas.", "properties": {"work of separation": {"bar": "missed, with an error in a change of 1.18 J/m², against a bar of 0.45 and 1.44 for predicting no change", "least_change_taken_as_resolved": "1.45 J/m²"}, "contact potential": {"bar": "missed, with an error in a change of 0.41 eV, against a bar of 0.30 and 0.82 for predicting no change", "least_change_taken_as_resolved": "0.45 eV"}}}, "warnings": ["Nothing tests how far the two crystals would react in time, or whether this interface could be grown. Other faces, endings or oxygen contents can give very different values."], "substrate": {"formula": "V2AlC", "space_group": "P6_3/mmc", "lattice_lengths_A": [2.88, 2.88, 13.097], "face": "(0001)", "cells_in_the_ending": 1, "outer_planes_before_relaxing": "V, C at 1.1 Å, V at 2.3 Å", "on_the_relaxed_bare_face": "each element's outermost atom lies at a depth of 0.0 Å for V, 1.0 Å for C and 4.4 Å for Al", "bare_work_function_eV": 4.9}, "film": {"formula": "IrO2", "space_group": "P4_2/mnm", "lattice_lengths_A": [4.47, 4.47, 3.159], "face": "(100)", "cells_in_the_ending": 1, "outer_planes_before_relaxing": "O, Ir at 0.9 Å, O at 1.7 Å, O at 2.2 Å", "on_the_relaxed_bare_face": "each element's outermost atom lies at a depth of 0.0 Å for O and 0.9 Å for Ir", "note": "The lattice lengths are the unstrained crystal's, and the bare levels the strained film's.", "bare_work_function_eV": 6.11}, "fit": "7 cells of IrO₂(100) on 13 of V₂AlC(0001), with [012] along [5-4-10], in 93.4 Å² and 230 atoms; the film is strained by −1.4% and −4.2% in the plane and +3.9% along its normal", "values": {"work_of_separation_J_per_m2": 5.69, "shortest_distance_across_A": 1.85, "contact_potential_eV": 1.21}, "standard_errors": {}, "definitions": {"work_of_separation_J_per_m2": "The energy to part the interface into two relaxed slabs, with the film still strained.", "shortest_distance_across_A": "The shortest distance between an atom of the substrate and one of the film.", "contact_potential_eV": "The film's work function less the substrate's, on the bare faces that join."}, "search": ["the learned potential PET-MAD, with D3's dispersion, relaxed 32 placings of 2 pairs of endings, and has a work of separation of 5.97 J/m² for this one", "V₂AlC ends, before relaxing and in one cell of its face, in V, C at 1.1 Å, V at 2.3 Å", "IrO₂ ends, before relaxing and in one cell of its face, in O, Ir at 0.9 Å, O at 1.7 Å, O at 2.2 Å"], "other_endings": [], "bonding": "shortest distance across 1.85 Å (O–V, the film's atom first); contacts within 1.17 times their covalent radii and 0.7 Å of both atoms' shortest: O–V 18.2 per nm² at 1.85–2.55 Å, Ir–V 9.6 per nm² at 2.51–2.70 Å", "structure": {"cell_A": [[-1.44, 7.482, 0.0], [-11.519, -4.988, 0.0], [0.0, 0.0, 40.32]], "symbols": "Al V C V Al V C V Al V C V Al V C V Al V C V Al V C V Al V C V Al V C V Al V C V Al V C V Al V C V Al V C V Al V C V Al V C V Al V C V Al V C V Al V C V Al V C V Al V C V Al V C V Al V C V Al V C V Al V C V Al V C V Al V C V Al V C V O Ir O O Ir O O Ir O O Ir O O Ir O O Ir O O Ir O O Ir O O Ir O O Ir O O Ir O O Ir O O Ir O O Ir O O Ir O O Ir O O Ir O O Ir O O Ir O O Ir O O Ir O O Ir O O Ir O O Ir O O Ir O O Ir O O Ir O O Ir O O Ir O O Ir O O Ir O O Ir O O Ir O O Ir O O Ir O O Ir O O Ir O O Ir O O Ir O O Ir O O Ir O O Ir O", "substrate_atoms": 104, "positions_from_the_learned_potential_A": [[-10.08, -0.83, 7.22], [-8.64, -1.66, 9.42], [-10.08, -2.49, 10.54], [-10.08, -0.83, 11.68], [-8.64, -1.66, 13.82], [-10.07, -0.83, 15.97], [-10.07, -2.44, 17.13], [-8.58, -1.64, 18.28], [-11.52, 1.67, 7.22], [-10.08, 0.83, 9.42], [-11.52, 0.0, 10.54], [-11.52, 1.67, 11.68], [-10.08, 0.83, 13.82], [-11.55, 1.7, 15.98], [-11.54, 0.04, 17.03], [-10.04, 0.8, 18.12], [-7.2, -0.83, 7.22], [-5.76, -1.66, 9.42], [-7.2, -2.49, 10.54], [-7.2, -0.83, 11.68], [-5.76, -1.66, 13.82], [-7.2, -0.86, 15.95], [-7.23, -2.54, 17.06], [-5.77, -1.79, 18.17], [-8.64, 1.67, 7.22], [-7.2, 0.83, 9.42], [-8.64, 0.0, 10.54], [-8.64, 1.67, 11.68], [-7.2, 0.83, 13.82], [-8.62, 1.65, 15.94], [-8.61, -0.03, 17.07], [-7.16, 0.81, 18.2], [-8.64, -3.32, 7.22], [-8.64, 3.33, 9.42], [-10.08, 2.5, 10.54], [-8.64, -3.32, 11.68], [-8.64, 3.33, 13.82], [-8.67, -3.32, 15.98], [-10.11, 2.49, 17.05], [-8.63, 3.24, 18.14], [-5.76, 1.67, 7.22], [-4.32, 0.83, 9.42], [-5.76, 0.0, 10.54], [-5.76, 1.67, 11.68], [-4.32, 0.83, 13.82], [-5.75, 1.64, 15.95], [-5.78, -0.06, 17.04], [-4.36, 0.74, 18.16], [-7.2, 4.16, 7.22], [-5.76, 3.33, 9.42], [-7.2, 2.5, 10.54], [-7.2, 4.16, 11.68], [-5.76, 3.33, 13.82], [-7.19, 4.12, 15.94], [-7.17, 2.44, 17.07], [-5.77, 3.36, 18.21], [-2.88, 1.67, 7.22], [-1.44, 0.83, 9.42], [-2.88, 0.0, 10.54], [-2.88, 1.67, 11.68], [-1.44, 0.83, 13.82], [-2.87, 1.66, 15.99], [-2.87, -0.02, 17.06], [-1.56, 0.93, 18.26], [-4.32, 4.16, 7.22], [-2.88, 3.33, 9.42], [-4.32, 2.5, 10.54], [-4.32, 4.16, 11.68], [-2.88, 3.33, 13.82], [-4.3, 4.16, 15.97], [-4.34, 2.47, 17.06], [-2.92, 3.32, 18.16], [-4.32, -0.83, 7.22], [-4.32, 5.82, 9.42], [-5.76, 4.99, 10.54], [-4.32, -0.83, 11.68], [-4.32, 5.82, 13.82], [-4.31, -0.87, 15.96], [-5.73, 4.94, 17.06], [-4.39, 5.89, 18.24], [-11.52, -3.32, 7.22], [-10.08, -4.15, 9.42], [-11.52, -4.98, 10.54], [-11.52, -3.32, 11.68], [-10.08, -4.16, 13.82], [-11.52, -3.29, 16.02], [-11.53, -4.92, 17.14], [-10.09, -4.09, 18.3], [-1.44, 4.16, 7.22], [-11.52, -1.66, 9.42], [-1.44, 2.5, 10.54], [-1.44, 4.16, 11.68], [-11.52, -1.66, 13.82], [-1.45, 4.17, 15.98], [-1.42, 2.54, 17.1], [-11.5, -1.51, 18.23], [-2.88, 6.65, 7.22], [-1.44, 5.82, 9.42], [-2.88, 4.99, 10.54], [-2.88, 6.65, 11.68], [-1.44, 5.82, 13.82], [-2.87, 6.68, 16.0], [-2.9, 5.02, 17.09], [-1.47, 5.87, 18.22], [-7.61, 0.29, 33.1], [-6.49, 1.49, 32.09], [-6.24, -0.31, 31.24], [-7.53, 1.99, 30.55], [-9.01, 0.94, 29.75], [-5.31, 0.95, 28.9], [-7.88, 0.42, 28.26], [-6.45, 1.48, 27.41], [-6.26, -0.29, 26.56], [-7.6, 2.02, 25.94], [-9.02, 0.96, 25.09], [-5.33, 0.97, 24.25], [-7.89, 0.44, 23.59], [-6.45, 1.51, 22.74], [-6.2, -0.29, 22.0], [-7.52, 2.03, 21.15], [-8.97, 0.93, 20.35], [-5.54, 1.09, 19.59], [-8.84, -2.56, 33.1], [-7.72, -1.36, 32.09], [-7.48, -3.16, 31.24], [-8.76, -0.86, 30.55], [-10.25, -1.91, 29.75], [-6.54, -1.9, 28.9], [-9.11, -2.43, 28.26], [-7.68, -1.37, 27.41], [-7.5, -3.14, 26.56], [-8.83, -0.83, 25.94], [-10.25, -1.9, 25.09], [-6.56, -1.88, 24.26], [-9.12, -2.44, 23.59], [-7.67, -1.37, 22.77], [-7.4, -3.17, 22.02], [-8.78, -0.87, 21.21], [-10.12, -2.03, 20.33], [-6.78, -1.73, 19.72], [-6.37, 3.14, 33.1], [-5.26, 4.34, 32.09], [-5.01, 2.54, 31.24], [-6.29, 4.84, 30.55], [-7.78, 3.79, 29.75], [-4.07, 3.8, 28.9], [-6.64, 3.27, 28.26], [-5.21, 4.33, 27.41], [-5.03, 2.56, 26.56], [-6.36, 4.87, 25.94], [-7.79, 3.81, 25.09], [-4.1, 3.82, 24.25], [-6.66, 3.3, 23.58], [-5.21, 4.36, 22.74], [-4.98, 2.57, 21.96], [-6.27, 4.92, 21.16], [-7.73, 3.87, 20.34], [-4.22, 3.87, 19.48], [-2.47, 1.36, 33.1], [-1.35, 2.56, 32.09], [-1.1, 0.76, 31.24], [-2.39, 3.06, 30.55], [-3.87, 2.01, 29.75], [-11.68, -2.97, 28.9], [-2.73, 1.48, 28.26], [-1.3, 2.55, 27.41], [-1.12, 0.78, 26.56], [-2.46, 3.09, 25.94], [-3.89, 2.03, 25.08], [-11.7, -2.96, 24.26], [-2.76, 1.5, 23.59], [-1.29, 2.53, 22.76], [-1.05, 0.74, 21.98], [-2.36, 3.02, 21.17], [-3.81, 2.01, 20.32], [-11.58, -3.15, 19.4], [-3.7, -1.49, 33.1], [-2.58, -0.29, 32.09], [-3.77, 5.39, 31.24], [-3.62, 0.2, 30.55], [-5.1, -0.84, 29.75], [-2.84, 6.65, 28.9], [-3.97, -1.37, 28.26], [-2.54, -0.3, 27.41], [-3.79, 5.41, 26.56], [-3.69, 0.24, 25.94], [-5.12, -0.82, 25.09], [-2.86, 6.66, 24.25], [-3.99, -1.34, 23.59], [-2.53, -0.29, 22.75], [-3.74, 5.4, 21.97], [-3.6, 0.24, 21.16], [-5.07, -0.76, 20.34], [-2.86, 6.6, 19.43], [-1.23, 4.21, 33.1], [-11.63, 0.42, 32.09], [-11.38, -1.38, 31.24], [-1.15, 5.91, 30.55], [-2.64, 4.86, 29.75], [-10.45, -0.12, 28.9], [-1.5, 4.34, 28.26], [-11.59, 0.41, 27.41], [-11.41, -1.36, 26.56], [-1.22, 5.94, 25.94], [-2.65, 4.87, 25.08], [-10.45, -0.11, 24.27], [-1.52, 4.33, 23.59], [-11.57, 0.38, 22.77], [-11.33, -1.43, 22.0], [-1.13, 5.82, 21.2], [-2.55, 4.78, 20.33], [-10.62, -0.17, 19.66], [-11.52, 2.07, 33.1], [-10.4, 3.27, 32.09], [-10.15, 1.47, 31.24], [-10.0, -3.71, 30.55], [-11.48, -4.76, 29.75], [-9.22, 2.73, 28.9], [-11.78, 2.2, 28.26], [-10.35, 3.26, 27.41], [-10.17, 1.49, 26.56], [-10.07, -3.68, 25.94], [-11.49, -4.75, 25.09], [-9.22, 2.74, 24.27], [-11.8, 2.18, 23.59], [-10.33, 3.24, 22.77], [-10.08, 1.43, 22.02], [-9.96, -3.81, 21.2], [-11.36, -4.91, 20.35], [-9.36, 2.84, 19.77]], "relaxed_positions_A": [[-10.08, -0.83, 7.22], [-8.64, -1.66, 9.42], [-10.08, -2.49, 10.54], [-10.08, -0.83, 11.68], [-8.64, -1.66, 13.82], [-10.07, -0.82, 15.98], [-10.07, -2.46, 17.11], [-8.58, -1.67, 18.28], [-11.52, 1.67, 7.22], [-10.08, 0.83, 9.42], [-11.52, 0.0, 10.54], [-11.52, 1.67, 11.68], [-10.08, 0.83, 13.82], [-11.55, 1.69, 16.0], [-11.54, 0.03, 17.06], [-10.09, 0.78, 18.15], [-7.2, -0.83, 7.22], [-5.76, -1.66, 9.42], [-7.2, -2.49, 10.54], [-7.2, -0.83, 11.68], [-5.76, -1.66, 13.82], [-7.21, -0.86, 15.98], [-7.22, -2.54, 17.07], [-5.78, -1.71, 18.16], [-8.64, 1.67, 7.22], [-7.2, 0.83, 9.42], [-8.64, 0.0, 10.54], [-8.64, 1.67, 11.68], [-7.2, 0.83, 13.82], [-8.63, 1.65, 15.98], [-8.63, -0.02, 17.11], [-7.2, 0.81, 18.26], [-8.64, -3.32, 7.22], [-8.64, 3.33, 9.42], [-10.08, 2.5, 10.54], [-8.64, -3.32, 11.68], [-8.64, 3.33, 13.82], [-8.67, -3.32, 15.98], [-10.11, 2.48, 17.08], [-8.66, 3.25, 18.15], [-5.76, 1.67, 7.22], [-4.32, 0.83, 9.42], [-5.76, 0.0, 10.54], [-5.76, 1.67, 11.68], [-4.32, 0.83, 13.82], [-5.76, 1.64, 15.98], [-5.78, -0.04, 17.07], [-4.35, 0.81, 18.18], [-7.2, 4.16, 7.22], [-5.76, 3.33, 9.42], [-7.2, 2.5, 10.54], [-7.2, 4.16, 11.68], [-5.76, 3.33, 13.82], [-7.17, 4.13, 15.98], [-7.2, 2.44, 17.11], [-5.78, 3.32, 18.25], [-2.88, 1.67, 7.22], [-1.44, 0.83, 9.42], [-2.88, 0.0, 10.54], [-2.88, 1.67, 11.68], [-1.44, 0.83, 13.82], [-2.87, 1.66, 16.01], [-2.87, -0.0, 17.1], [-1.5, 0.89, 18.24], [-4.32, 4.16, 7.22], [-2.88, 3.33, 9.42], [-4.32, 2.5, 10.54], [-4.32, 4.16, 11.68], [-2.88, 3.33, 13.82], [-4.32, 4.15, 15.99], [-4.34, 2.49, 17.08], [-2.93, 3.35, 18.2], [-4.32, -0.83, 7.22], [-4.32, 5.82, 9.42], [-5.76, 4.99, 10.54], [-4.32, -0.83, 11.68], [-4.32, 5.82, 13.82], [-4.3, -0.85, 16.0], [-5.76, 4.94, 17.11], [-4.37, 5.86, 18.24], [-11.52, -3.32, 7.22], [-10.08, -4.15, 9.42], [-11.52, -4.98, 10.54], [-11.52, -3.32, 11.68], [-10.08, -4.16, 13.82], [-11.52, -3.3, 16.01], [-11.52, -4.92, 17.14], [-10.07, -4.09, 18.32], [-1.44, 4.16, 7.22], [-11.52, -1.66, 9.42], [-1.44, 2.5, 10.54], [-1.44, 4.16, 11.68], [-11.52, -1.66, 13.82], [-1.46, 4.17, 16.0], [-1.41, 2.54, 17.13], [-11.47, -1.59, 18.21], [-2.88, 6.65, 7.22], [-1.44, 5.82, 9.42], [-2.88, 4.99, 10.54], [-2.88, 6.65, 11.68], [-1.44, 5.82, 13.82], [-2.88, 6.67, 16.0], [-2.9, 5.02, 17.09], [-1.49, 5.86, 18.24], [-7.57, 0.33, 33.14], [-6.45, 1.54, 32.12], [-6.2, -0.26, 31.27], [-7.49, 2.03, 30.58], [-8.97, 0.99, 29.78], [-5.27, 0.99, 28.93], [-7.83, 0.46, 28.29], [-6.4, 1.53, 27.44], [-6.22, -0.25, 26.59], [-7.56, 2.07, 25.97], [-8.97, 1.0, 25.12], [-5.28, 1.01, 24.28], [-7.85, 0.48, 23.61], [-6.4, 1.55, 22.77], [-6.14, -0.26, 22.03], [-7.45, 2.09, 21.19], [-8.89, 0.99, 20.36], [-5.56, 1.17, 19.6], [-8.8, -2.52, 33.14], [-7.68, -1.31, 32.12], [-7.43, -3.11, 31.27], [-8.72, -0.82, 30.58], [-10.21, -1.86, 29.78], [-6.5, -1.86, 28.93], [-9.07, -2.39, 28.29], [-7.64, -1.32, 27.44], [-7.46, -3.1, 26.59], [-8.79, -0.78, 25.97], [-10.21, -1.86, 25.12], [-6.51, -1.84, 24.29], [-9.08, -2.39, 23.63], [-7.64, -1.32, 22.8], [-7.36, -3.13, 22.06], [-8.72, -0.81, 21.24], [-10.1, -1.96, 20.38], [-6.8, -1.7, 19.73], [-6.33, 3.18, 33.14], [-5.21, 4.39, 32.12], [-4.97, 2.59, 31.27], [-6.25, 4.88, 30.58], [-7.74, 3.84, 29.78], [-4.03, 3.84, 28.93], [-6.6, 3.31, 28.29], [-5.17, 4.38, 27.44], [-4.99, 2.6, 26.59], [-6.32, 4.92, 25.97], [-7.74, 3.85, 25.12], [-4.05, 3.85, 24.27], [-6.61, 3.34, 23.61], [-5.17, 4.4, 22.77], [-4.9, 2.59, 22.0], [-6.2, 4.95, 21.16], [-7.69, 3.91, 20.36], [-4.24, 3.95, 19.51], [-2.42, 1.4, 33.14], [-1.31, 2.61, 32.12], [-1.06, 0.81, 31.27], [-2.34, 3.1, 30.58], [-3.83, 2.06, 29.78], [-11.64, -2.92, 28.93], [-2.69, 1.53, 28.29], [-1.26, 2.6, 27.44], [-1.08, 0.82, 26.59], [-2.41, 3.14, 25.97], [-3.84, 2.07, 25.11], [-11.65, -2.92, 24.3], [-2.71, 1.53, 23.61], [-1.24, 2.56, 22.79], [-0.99, 0.76, 22.01], [-2.27, 3.01, 21.18], [-3.79, 2.05, 20.37], [-11.58, -3.12, 19.46], [-3.66, -1.45, 33.14], [-2.54, -0.24, 32.12], [-3.73, 5.44, 31.27], [-3.58, 0.25, 30.58], [-5.06, -0.79, 29.78], [-2.8, 6.69, 28.93], [-3.93, -1.32, 28.29], [-2.5, -0.25, 27.44], [-3.75, 5.45, 26.59], [-3.65, 0.29, 25.97], [-5.07, -0.78, 25.11], [-2.81, 6.7, 24.28], [-3.94, -1.3, 23.61], [-2.49, -0.25, 22.77], [-3.66, 5.42, 22.0], [-3.53, 0.25, 21.15], [-5.06, -0.73, 20.36], [-2.87, 6.63, 19.48], [-1.19, 4.25, 33.14], [-11.59, 0.47, 32.12], [-11.34, -1.33, 31.27], [-1.11, 5.95, 30.58], [-2.59, 4.91, 29.78], [-10.41, -0.07, 28.93], [-1.46, 4.38, 28.29], [-11.55, 0.46, 27.44], [-11.36, -1.32, 26.59], [-1.18, 5.99, 25.97], [-2.6, 4.91, 25.11], [-10.41, -0.07, 24.31], [-1.46, 4.35, 23.63], [-11.52, 0.42, 22.82], [-11.26, -1.39, 22.05], [-1.06, 5.82, 21.25], [-2.51, 4.79, 20.4], [-10.54, -0.07, 19.76], [-11.48, 2.11, 33.14], [-10.36, 3.32, 32.12], [-10.11, 1.52, 31.27], [-9.96, -3.67, 30.58], [-11.44, -4.71, 29.78], [-9.17, 2.78, 28.93], [-11.74, 2.24, 28.29], [-10.31, 3.31, 27.44], [-10.13, 1.53, 26.59], [-10.03, -3.63, 25.97], [-11.45, -4.71, 25.12], [-9.18, 2.79, 24.31], [-11.75, 2.23, 23.63], [-10.29, 3.28, 22.82], [-10.04, 1.48, 22.06], [-9.93, -3.75, 21.25], [-11.32, -4.89, 20.42], [-9.38, 2.9, 19.82]], "largest_force_eV_per_A": 0.076}, "run_times": ["structure search with the learned potential PET-MAD and D3 (230 atoms): 697 s on 16 vCPUs (AMD EPYC).", "r²SCAN+rVV10 relaxation of a slab in our DFT code, 3 runs (104 to 230 atoms): 40 to 1,093 s each on 16 vCPUs (Intel Xeon).", "r²SCAN+rVV10 single point of a slab in our DFT code (230 atoms): 329 s on 60 vCPUs (Intel Xeon).", "r²SCAN+rVV10 single point of a slab in our DFT code, 2 runs (104 to 126 atoms): 51 to 243 s each on 16 vCPUs (Intel Xeon)."]}